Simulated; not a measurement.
{"formula": "Sr2ZrO4", "space_group": "I4/mmm", "property": "phonon spectrum", "method": {"name": "harmonic phonons by finite displacements in r²SCAN", "program": "Our DFT code for the forces and phonopy 4.13 for the interpolation, with our own scripts for the force constants and sums", "known_error": "In our tests of r²SCAN, 11 of 136 crystals with a measured structure had an imaginary mode, and in 7 crystals whose lowest mode was at 20i to 73i cm⁻¹, VASP's lay within 9 cm⁻¹ of it."}, "notes": ["The force constants are from frozen waves at 10 distinct wavevectors, on a superlattice that is at least 11 Å across.", "The LO–TO splitting is from Born charges and ε∞ found by perturbation theory in our DFT code with r²SCAN.", "The optical frequencies at Γ are without the shift of the longitudinal modes.", "The zone's boundary is listed only where a wave doubles the cell.", "The dispersion's lines are in the reciprocal axes of the conventional cell, and run from Γ up to the wave that doubles the primitive cell. A point with * is interpolated, which is least sure for the lowest branches, and can make a real mode imaginary. At ζ = 0 the longitudinal modes have their shift for that direction.", "A negative frequency is an imaginary one.", "Wavevectors q are in the reciprocal axes of the conventional cell.", "The remaining notes are on the crystal's structure and ground state.", "The gap in r²SCAN is typically 20 to 30% too narrow, by our tests."], "caution": "Some of these results are doubtful; see the notes after them.", "values": {"has_imaginary_modes": true, "most_imaginary_frequency_cm-1": -126, "most_imaginary_at": "q = (1/2, 1/2, 0)", "highest_frequency_cm-1": 848, "optical_frequencies_at_gamma_cm-1": [24, 24, 68, 68, 149, 149, 176, 203, 214, 214, 217, 225, 225, 309, 477, 592, 593, 593], "highest_longitudinal_frequency_at_gamma_cm-1": 738, "frequencies_at_zone_boundary_cm-1": {"q = (1/2, 1/2, 0)": [-126, -114, -66, -39, 39, 105, 127, 161, 164, 164, 221, 237, 339, 356, 359, 367, 392, 472, 520, 643, 848], "q = (1/2, 0, 1/2)": [-31, 65, 72, 82, 107, 113, 121, 172, 184, 193, 205, 210, 229, 261, 309, 369, 394, 504, 536, 584, 801], "q = (0, 0, 1)": [41, 41, 56, 56, 86, 86, 150, 165, 173, 178, 178, 178, 178, 215, 222, 222, 390, 588, 593, 593, 658]}, "dispersion_cm-1": {"(ζ, 0, 0)": {"ζ = 0": [0, 0, 0, 24, 68, 68, 126, 149, 159, 176, 203, 214, 217, 225, 225, 309, 366, 477, 592, 593, 738], "ζ = 1/4*": [43, 56, 66, 72, 73, 109, 124, 133, 179, 189, 193, 222, 229, 232, 288, 325, 384, 477, 566, 595, 781], "ζ = 1/2": [-50, 74, 77, 79, 108, 122, 128, 142, 183, 193, 205, 218, 246, 261, 300, 364, 404, 493, 542, 584, 802], "ζ = 7/12*": [-54, 68, 75, 78, 113, 117, 140, 142, 182, 196, 200, 218, 236, 256, 295, 372, 388, 506, 539, 587, 798], "ζ = 3/4*": [26, 65, 67, 67, 98, 110, 134, 160, 179, 183, 187, 204, 209, 233, 272, 319, 384, 543, 545, 596, 761], "ζ = 1": [41, 41, 56, 56, 86, 86, 150, 165, 173, 178, 178, 178, 178, 215, 222, 222, 390, 588, 593, 593, 658]}, "(ζ, ζ, 0)": {"ζ = 0": [0, 0, 0, 24, 68, 68, 126, 149, 159, 176, 203, 214, 217, 225, 225, 309, 366, 477, 592, 593, 738], "ζ = 1/8*": [11, 48, 62, 66, 74, 76, 137, 146, 154, 172, 188, 215, 234, 236, 275, 314, 375, 477, 575, 602, 764], "ζ = 1/4": [-28, 21, 67, 78, 88, 112, 114, 126, 145, 154, 232, 234, 271, 289, 319, 326, 390, 475, 548, 622, 808], "ζ = 3/8*": [-89, -70, -56, -13, 62, 94, 121, 155, 156, 159, 225, 239, 336, 336, 339, 347, 397, 473, 528, 638, 838], "ζ = 1/2": [-126, -114, -66, -39, 39, 105, 127, 161, 164, 164, 221, 237, 339, 356, 359, 367, 392, 472, 520, 643, 848]}, "(0, 0, ζ)": {"ζ = 0": [0, 0, 0, 24, 24, 68, 68, 149, 149, 201, 203, 214, 214, 217, 225, 225, 397, 592, 593, 593, 665], "ζ = 1/4*": [18, 18, 38, 38, 45, 67, 67, 150, 150, 192, 205, 212, 212, 217, 224, 224, 396, 591, 593, 593, 664], "ζ = 1/2": [28, 28, 59, 59, 68, 68, 87, 154, 154, 180, 200, 205, 205, 216, 222, 222, 394, 590, 593, 593, 662], "ζ = 3/4*": [37, 37, 59, 59, 81, 81, 126, 163, 163, 170, 187, 193, 193, 215, 222, 222, 392, 589, 593, 593, 659], "ζ = 1": [41, 41, 56, 56, 86, 86, 150, 165, 173, 178, 178, 178, 178, 215, 222, 222, 390, 588, 593, 593, 658]}}, "density_of_states": {"bin_width_cm-1": 50, "percent_of_modes": [4, 14, 14, 12, 12, 5, 7, 7, 0, 3, 5, 3, 3, 0, 0, 2, 3], "percent_imaginary": 5.5}, "mean_frequency_cm-1": null, "zero_point_energy_meV_per_atom": null, "vibrational_entropy_J_per_K_mol_atoms": null, "isochoric_heat_capacity_J_per_K_mol_atoms": null}, "structure": {"cell": {"a": 4.12, "c": 12.752}, "sites": [["Sr", "4e", 0, 0, 0.3528], ["Zr", "2a", 0, 0, 0], ["O", "4c", 0, 0.5, 0], ["O", "4e", 0, 0, 0.1653]], "relaxed_in": "r²SCAN", "starting_structure": "a calculated one from the Materials Project"}, "ground_state": {"method": "r²SCAN", "program": "our DFT code", "energy_above_hull_meV_per_atom": 34, "magnetic_order": "none"}, "notes_on_the_results": {"notes": ["There are imaginary modes at 7 of the 10 wavevectors that were calculated. The lowest calculated mode is 126i cm⁻¹ at q = (1/2, 1/2, 0). It has 87% of its kinetic energy on O and 13% on Sr. O moves furthest. So the crystal would distort at 0 K, unless zero-point motion prevents it. Heat can make such a structure stable, which harmonic phonons can't show.", "The sums over the modes don't count as values, since they need every mode to be real. With every imaginary mode, which is 5.5% of all, taken as a real one of the same size, the sums over the zone give a mean frequency of 262 cm⁻¹, a zero-point energy of 48.6 meV per atom, and at 298 K an entropy of 29.4 and a heat capacity of 21.1 J/(K·mol of atoms). The lowest gap in the spectrum runs from 407 to 472 cm⁻¹.", "The remaining notes are on the crystal's structure and ground state.", "Another structure of this formula, one built by analogy in space group P4_2/ncm, lies 20 meV per atom below the crystal."]}, "run_times": {"this_property": ["Our DFT code, r²SCAN single point, 25 runs: from 9 s (7 atoms, 128 k-points) to 24 s (14 atoms, 64 k-points) on 4 vCPUs (AMD EPYC), summing to 8.1 min.", "Our DFT code, r²SCAN single point, 24 runs (28 atoms, 32 k-points): 12 to 27 s each on 16 vCPUs (AMD EPYC), summing to 6.1 min.", "Our DFT code, r²SCAN DFPT permittivity and Born charges with their ground state (7 atoms, 100 k-points, further k-points of its own for the field's response): 10 s on 4 vCPUs (AMD EPYC 9R45).", "phonopy, phonon spectrum and thermal properties from given force constants (7 atoms): 2 s on 4 vCPUs (Intel Xeon).", "phonopy, phonon density of states from given force constants (7 atoms): 2 s on 4 vCPUs (Intel Xeon).", "phonopy, phonon dispersion from given force constants (7 atoms): 1 s on 4 vCPUs (Intel Xeon).", "Together these used 2.2 vCPU-hours."]}}